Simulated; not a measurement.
{"formula": "Bi2MgO4", "space_group": "C2/m", "property": "point defect", "of": {"defect": "Bi vacancy"}, "method": {"name": "HSE06 supercell at one k-point, with the atoms held where r²SCAN left them after a search in PBEsol, and corrected for its size", "program": "VASP 6.6.1, with our DFT code for the band gap and the permittivities, and pydefect 0.10.1 for the correction", "known_error": "This sort of defect wasn't checked systematically, but donors' levels deeper than 0.1 eV were 0.3 eV from measured ones on average, and anion vacancies' 0.5 eV; it binds localised holes less deeply than our study in r²SCAN, by up to 2 eV in the widest gaps."}, "notes": ["Charges from +3 to −3 were calculated, in a supercell of 56 atoms whose images lie 9.5 Å apart. There, at one mean-value k-point, away from Γ, VASP relaxed 51 defect structures with PBEsol, and then, with r²SCAN, the best at each charge that the defect held. A relaxation stops, often at its first step in the second functional, once it is predicted to gain under 4 meV more in the first or 8 meV in the second, and that gain is counted. One that runs out of steps may have up to 50 meV left. The size correction (after Kumagai and Oba) uses a static permittivity of 8 to 42 by axis.", "At a charge of −1 or above, the vacancy's holes can bond the anions around it in many ways. So further starting structures brought those anions together, or moved one towards the empty site. The most promising new structures, if any, were also relaxed in r²SCAN, and count where it finds them clearly lower. A still lower one isn't ruled out.", "Only the nearest neighbours are listed, so longer bonds may be left out."], "caution": "Some of these results are doubtful; see the notes after them.", "values": {"host_band_gap_eV": 3.23, "stable_charges": [3, 2, 1, 0, -3], "transition_levels": [{"charges": "+3/+2", "above_valence_band_eV": 0.36, "below_conduction_band_eV": 2.87}, {"charges": "+2/+1", "above_valence_band_eV": 0.6, "below_conduction_band_eV": 2.63}, {"charges": "+1/0", "above_valence_band_eV": 1.02, "below_conduction_band_eV": 2.2}, {"charges": "0/-3", "above_valence_band_eV": 1.2, "below_conduction_band_eV": 2.03}]}, "structure": {"cell": {"a": 10.306, "b": 3.365, "c": 6.701, "beta": 115.17}, "sites": [["Bi", "4i", 0.2051, 0, 0.2265], ["Mg", "2c", 0, 0, 0.5], ["O", "4i", 0.1679, 0, 0.8056], ["O", "4i", 0.3779, 0, 0.5502]], "relaxed_in": "r²SCAN", "starting_structure": "a calculated one from the Materials Project"}, "ground_state": {"method": "r²SCAN", "program": "our DFT code", "energy_above_hull_meV_per_atom": 49, "magnetic_order": "none"}, "notes_on_the_results": {"notes": ["VASP then ran HSE06 on eight of the defect's structures and on the perfect cell, with the atoms held. Those are the states that were stable in r²SCAN or might become so, and the hybrid hasn't tested any other charge. The valence-band top is the perfect cell's highest level, moved by r²SCAN's step from its k-point to the true top, and the gap of 3.2 eV is HSE06's by our DFT code. These values leave out spin–orbit coupling, which narrows the ground state's gap by 0.08 eV.", "As the Fermi level rises through the gap, the defect's charge goes from +3 to +2, then +1, then 0, then −3. (+3/+2) lies 0.36 eV above the valence-band top and 2.87 eV below the conduction-band bottom. (+2/+1) lies 0.60 eV above the valence-band top and 2.63 eV below the conduction-band bottom. (+1/0) lies 1.02 eV above the valence-band top and 2.20 eV below the conduction-band bottom. (0/−3) lies 1.20 eV above the valence-band top and 2.03 eV below the conduction-band bottom. It takes more than one electron at once (negative U), and there the charge −1 lies 0.17 eV higher and −2 lies 0.20 eV higher.", "Counting from the valence-band top, the study from r²SCAN's energies, in the same gap, has (+3/+2) at 0.08 eV; (+2/+1) at 0.62 eV; (+1/0) at 0.85 eV; (0/−1) at 0.93 eV; (−1/−2) at 1.08 eV; (−2/−3) at 1.21 eV. That study's energy at a charge of −2 isn't plain r²SCAN's, whose self-interaction tends to spread a carrier. The trapped hole's energy is taken from its orbital, as calculated in the same structure without that carrier.", "At a charge of −3, its 3 nearest O (at first 2.14 to 2.20 Å away) move about 0.35 Å outwards. At a charge of 0, with one unpaired electron and 93% of the atoms' spin on two O, one O atom nearby moves 1.5 Å towards the site, and then has 1 O at 1.38 Å. At a charge of +1, one O atom nearby moves 2.0 Å, into the empty site, and then has 2 O at 1.47 Å. At a charge of +2, with one unpaired electron and 87% of the atoms' spin on three O, one O atom nearby moves 2.0 Å, into the empty site, and then has 2 O at 1.38 Å. At a charge of +3, one O atom nearby moves 2.1 Å, into the empty site, and then has 2 O at 1.42 to 1.46 Å, and 4 atoms have between them formed 3 O–O bonds of 1.42 to 1.49 Å.", "At a charge of +2, HSE06 leaves a force of 1.6 eV/Å, net of any in the perfect cell, on an atom, so that state might gain up to some tenths of an eV by relaxing. With self-interaction taken out, the study in r²SCAN traps a hole 1.21 eV from the valence-band top, at a charge of −2. Methods can differ by half an eV or more on such a carrier, even on one structure.", "In the study in r²SCAN, the last hole at a charge of +3 is bound hardly more deeply, if at all, than one that traps itself in the perfect crystal, which gains 0.36 eV with its self-interaction avoided. So it may belong or pass to the host, and that charge may not be stable. In such a compound of Bi, HSE06's gap may be too wide as well as too narrow, and the levels' depths err with it.", "The remaining notes are on the crystal's structure and ground state.", "The crystal's relaxation began in space group C2/m with 14 atoms in the primitive cell, and ended within 0.03 Å of a smaller cell in that group.", "Another structure of this formula, one built by analogy with a form of MgSb₂O₄, in space group P4_2/mbc, lies 39 meV per atom below the crystal.", "Without spin–orbit coupling, a wide gap in r²SCAN of an oxide of Bi is typically within about 10% of the measured edge of absorption."]}, "run_times": {"this_property": ["Our DFT code, r²SCAN single point, 2 runs (7 atoms): 7 s (108 k-points) and 19 s (450 k-points) on 4 vCPUs.", "Our DFT code, HSE06 single point with band energies (7 atoms, 108 k-points, bands at 3 k-points): 45 s on 16 vCPUs (Intel Xeon).", "Our DFT code, r²SCAN single point with band energies (7 atoms, 225 k-points, bands at 4 k-points): 9 s on 4 vCPUs (Intel Xeon Platinum 8488C).", "Our DFT code, r²SCAN DFPT Γ-point phonons, permittivity and Born charges with their ground state (7 atoms, 108 k-points, further k-points of its own for the field's response): 13 s on 16 vCPUs (AMD EPYC).", "pydefect, finite-size charge corrections, 72 runs: 2 to 6 s each on 4 vCPUs, summing to 3.3 min.", "Its runs, timed or not, include those on the perfect crystal, and the semilocal search for the defect's structures."]}}